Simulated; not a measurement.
{"formula": "CaY2S4", "space_group": "Pnma", "property": "point defect", "of": {"defect": "Zr on Y's site", "site": ["Y", "4c", 0.3541, 0.25, 0.2967]}, "method": {"name": "DD-RSH-CAM supercell at one k-point, with the atoms held where r²SCAN left them after a search in PBEsol, and corrected for its size", "program": "VASP 6.6.1, with our DFT code for the band gap and the permittivities, and pydefect 0.10.1 for the correction", "known_error": "Seventeen donors' levels were 0.19 eV from measured ones on average, but the six deeper than 0.1 eV were 0.4 off and the worst 1.7."}, "notes": ["Charges from +1 to −1 were calculated, in a supercell of 84 atoms whose images lie 11.7 Å apart. There, at one mean-value k-point, away from Γ, VASP relaxed eleven defect structures with PBEsol, and then, with r²SCAN, the best at each charge that the defect held. A relaxation stops, often at its first step in the second functional, once it is predicted to gain under 4 meV more in the first or 8 meV in the second, and that gain is counted. One that runs out of steps may have up to 50 meV left. The size correction (after Kumagai and Oba) uses a static permittivity of 14.3 to 15.5 by axis. Of two sites it is on the one that is lowest at a charge of +1, by 0.06 eV in PBEsol. Its other charges were started only there, and on another site its levels may differ.", "VASP then ran DD-RSH-CAM on three of the defect's structures and on the perfect cell, with the atoms held. Those are the states that were stable in r²SCAN or might become so, with any other spin that lay lowest in PBEsol but that neither of the two could hold, and the hybrid hasn't tested any other charge. The valence-band top is the perfect cell's highest level, moved by r²SCAN's step from its k-point to the true top, and the gap of 3.0 eV is DD-RSH-CAM's by our DFT code. DD-RSH-CAM's share of exact exchange falls from 100% at short range to 18% at long range, which is the inverse of the crystal's electronic permittivity, and is half way between at 0.4 Å.", "Only the nearest neighbours are listed, so longer bonds may be left out.", "The remaining notes are on the crystal's structure and ground state.", "The gap in r²SCAN is typically 20 to 30% too narrow, by our tests."], "caution": "Some of these results are doubtful; see the notes after them.", "values": {"host_band_gap_eV": 2.98, "stable_charges": [1, 0], "further_charges_may_be_stable": true, "transition_levels": [{"charges": "+1/0", "above_valence_band_eV": 2.62, "below_conduction_band_eV": 0.36}]}, "structure": {"cell": {"a": 12.997, "b": 3.898, "c": 13.133}, "sites": [["Ca", "4c", 0.1298, 0.25, 0.0819], ["Y", "4c", 0.3541, 0.25, 0.2967], ["Y", "4c", 0.3917, 0.25, 0.9168], ["S", "4c", 0.0288, 0.25, 0.8824], ["S", "4c", 0.2442, 0.25, 0.4744], ["S", "4c", 0.2821, 0.25, 0.737], ["S", "4c", 0.4672, 0.25, 0.1173]], "relaxed_in": "r²SCAN", "starting_structure": "a calculated one from the Materials Project"}, "ground_state": {"method": "r²SCAN", "program": "our DFT code", "energy_above_hull_meV_per_atom": 0, "magnetic_order": "none"}, "notes_on_the_results": {"notes": ["As the Fermi level rises through the gap, the defect's charge goes from +1 to 0. (+1/0) lies 2.62 eV above the valence-band top and 0.36 eV below the conduction-band bottom. No negative state was found to be stable in the gap (but no starting structure put a second electron into the first one's distortion).", "Counting from the valence-band top, the study from r²SCAN's energies, in HSE06's gap of 2.5 eV, has (+1/0) at 2.10 eV. That puts (+1/0) 0.37 eV below HSE06's conduction-band bottom. That study's energy at a charge of 0 isn't plain r²SCAN's, whose self-interaction tends to spread a carrier. The trapped electron's energy is taken from its orbital, as calculated in the same structure without that carrier.", "At a charge of +1, it has 6 S at 2.56 to 2.68 Å, where Y had 6 S at 2.72 to 2.78 Å. At a charge of 0, with one unpaired electron and 76% of the atoms' spin on one Zr, it has 6 S at 2.61 to 2.70 Å, where Y had 6 S at 2.72 to 2.78 Å.", "With self-interaction taken out, the study in r²SCAN traps an electron 0.37 eV from the conduction-band bottom, at a charge of 0. Methods can differ by half an eV or more on such a carrier, even on one structure.", "Where Zr has a partly filled d or f shell, its levels are less sure, since its structures and spins come from semilocal functionals, and a hybrid too can misplace such a shell. At a charge of −1 the extra electrons spread widely from each of the search's usual starting structures that settled in PBEsol, whose conduction band lies too low. So four distorted starting structures were relaxed again at a k-point where that band lies 0.66 eV higher. None gave a settled structure with those electrons localised in the gap. A DX centre isn't ruled out.", "The remaining notes are on the crystal's structure and ground state.", "Learned potentials relaxed some other structures of this formula and put them higher, and DFT didn't calculate them, so one may still be lower."]}, "run_times": {"this_property": ["Our DFT code, r²SCAN DFPT permittivity and Born charges with their ground state (28 atoms, 24 k-points, further k-points of its own for the field's response): 6 s on one H100 GPU.", "Our DFT code, RPA@r²SCAN dielectric matrix at one q-point with its ground state (28 atoms, 2 k-points, 2,775 empty bands, 100 eV screening cutoff): 3.7 min on 16 vCPUs (AMD EPYC).", "Our DFT code, DD-RSH-CAM single point (28 atoms, 24 k-points): 3.8 min on 32 vCPUs (AMD EPYC).", "Our DFT code, r²SCAN single point (28 atoms, 20 k-points): 20 s on 4 vCPUs (AMD EPYC).", "Our DFT code, HSE06 single point (28 atoms, 24 k-points): 3.9 min on 32 vCPUs (AMD EPYC).", "Our DFT code, r²SCAN single point with band energies (28 atoms, 32 k-points, bands at 4 k-points): 10 s on 16 vCPUs (AMD EPYC).", "Our DFT code, r²SCAN DFPT Γ-point phonons, permittivity and Born charges with their ground state (28 atoms, 24 k-points, further k-points of its own for the field's response): 3.6 min on 16 vCPUs (AMD EPYC).", "pydefect, finite-size charge corrections, 18 runs: 2 to 5 s each on 4 vCPUs, summing to 55 s.", "Its runs, timed or not, include those on the perfect crystal, and the semilocal search for the defect's structures."]}}